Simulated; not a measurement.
{"formula": "CaInBi2", "space_group": "P4/mmm", "property": "electric field gradients and quadrupole couplings", "method": {"name": "r²SCAN+rVV10", "program": "dft", "known_error": "In our tests on 74 crystals, 83 quadrupole couplings of various elements lay typically 10% from the measured ones, and within 25% four times in five, though small ones can be far off."}, "notes": ["The gradients are for atoms at rest. Vzz is the tensor's principal value of largest size. A coupling is the size of eQVzz/h, for the isotope's tabulated quadrupole moment Q (Stone, IAEA, INDC(NDS)-0833, 2021, and for Bi arXiv:2503.19488). The gradients are calculated with harder PAW data than usual, which can change the gradients at elements other than Bi by about a tenth.", "Spin–orbit coupling is left out, which can move the gradients at and beside In and Bi. In our tests it moved some heavy elements' by next to nothing, and Bi's in Bi₂Se₃ by over half."], "caution": "Some of these results are doubtful; see the notes after them.", "structure": {"cell": {"a": 4.969, "c": 4.676}, "sites": [["Ca", "1a", 0, 0, 0], ["In", "1c", 0.5, 0.5, 0], ["Bi", "2e", 0, 0.5, 0.5]], "relaxed_in": "r²SCAN+rVV10", "starting_structure": "a calculated one from the Alexandria database"}, "values": {"sites": {"Ca": {"Vzz_1e21_V_per_m2": -0.67, "asymmetry": 0.0, "isotope": "43Ca", "quadrupole_coupling_size_MHz": 0.663, "highest_NQR_line_MHz": 0.142}, "In": {"Vzz_1e21_V_per_m2": 3.5, "asymmetry": 0.0, "isotope": "115In", "quadrupole_coupling_size_MHz": 65.4, "highest_NQR_line_MHz": 10.9}, "Bi": {"Vzz_1e21_V_per_m2": 54.2, "asymmetry": 0.52, "Vzz_axis": "at right angles to c", "isotope": "209Bi", "quadrupole_coupling_size_MHz": 553, "highest_NQR_line_MHz": 90.2}}}, "ground_state": {"method": "r²SCAN+rVV10", "program": "dft", "energy_above_hull_meV_per_atom": 64, "magnetic_order": "none"}, "notes_on_the_results": {"notes": ["By Löwdin's projections, Bi's p orbital along the axis of Vzz holds 0.93 electrons, and the two across it 1.19 each on average. These counts move charge from anions to cations, so they compare only between sites with like neighbours, and to about 0.03 electron. In our tests such counts followed large changes of a gradient, but not always those of about 10%.", "At Ca and In, a coarser mesh of k-points may change the gradient by up to a quarter, or by 0.04 × 10²¹ V/m² where it is small."]}, "run_times": {"this_property": ["r²SCAN+rVV10 single point with electric field gradients, 2 runs (4 atoms, 800 eV cutoff): 21 s (3,528 k-points) and 34 s (8,704 k-points) on 16 vCPUs (AMD EPYC).", "r²SCAN+rVV10 single point (4 atoms, 1,792 k-points): 25 s on 4 vCPUs (AMD EPYC).", "Together these used 16 vCPU-minutes."]}}